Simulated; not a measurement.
{"formula": "Cu3VS4", "space_group": "P-43m", "property": "point defect", "of": {"defect": "V vacancy"}, "method": {"name": "r²SCAN supercell at one k-point, searched from several starting structures in PBEsol, corrected for its size, and set against HSE06's band edges", "program": "VASP 6.6.1, with our DFT code for the band edges and the permittivity, and pydefect 0.10.1 for the correction", "known_error": "This sort of defect wasn't checked systematically, but donors' levels deeper than 0.1 eV were 0.4 eV from measured ones on average, and anion vacancies' 0.6 eV; formation energies were 0.5 eV off for Schottky and Frenkel pairs, nearly all in halides, and a like calculation of neutral oxygen vacancies was 0.8 eV off."}, "notes": ["At a charge of −3 or above, the vacancy's holes can bond the anions around it in many ways. So further starting structures brought those anions together, or moved one towards the empty site. The most promising new structures, if any, were also relaxed in r²SCAN, and count where it finds them clearly lower. A still lower one isn't ruled out.", "The remaining notes are on the crystal's structure and ground state.", "r²SCAN puts Cu's and Ag's filled d levels too high, so such a compound's gap is typically 0.6 to 1.1 eV too narrow, and can close."], "caution": "Some of these results are doubtful; see the notes after them.", "structure": {"cell": {"a": 5.375}, "sites": [["Cu", "3c", 0, 0.5, 0.5], ["V", "1b", 0.5, 0.5, 0.5], ["S", "4e", 0.2632, 0.2632, 0.2632]], "relaxed_in": "r²SCAN", "starting_structure": "a measured one from the Crystallography Open Database"}, "values": {"host_band_gap_eV": 2.04, "stable_charges": null, "transition_levels": [{"charges": "+1/0", "above_valence_band_eV": null, "below_conduction_band_eV": null}, {"charges": "0/-1", "above_valence_band_eV": null, "below_conduction_band_eV": null}, {"charges": "-1/-2", "above_valence_band_eV": null, "below_conduction_band_eV": null}], "formation_energy_with_fermi_level_at_valence_band_top_eV": {"+1": null, "0": null, "-1": null, "-2": 4.82, "-3": 7.42}, "formation_energy_with_fermi_level_in_mid_gap_eV": null, "growth_for_these_energies": {"favours_the_defect": "most", "chemical_potentials_from_elements_at_0_K_eV": {"V": -3.99}, "in_equilibrium_with": ["elemental S", "solid CuS from our own calculations"]}, "opposite_growth": {"chemical_potentials_from_elements_at_0_K_eV": {"V": -1.69}, "in_equilibrium_with": ["elemental Cu", "solid V₃S₄ from the Materials Project"], "adds_to_formation_energy_eV": 2.3}, "unpaired_electrons": {"+1": 0, "0": 1, "-1": 2, "-2": 3}}, "ground_state": {"method": "r²SCAN", "program": "our DFT code", "energy_above_hull_meV_per_atom": 0, "magnetic_order": "none"}, "notes_on_the_results": {"notes": ["Charges from +1 to −5 were calculated, in a supercell of 64 atoms whose images lie 10.8 Å apart. There, at one mean-value k-point, away from Γ, VASP relaxed 37 defect structures with PBEsol, and then, with r²SCAN, the best at each charge that the defect held. A relaxation stops, often at its first step in the second functional, once it is predicted to gain under 4 meV more in the first or 8 meV in the second, and that gain is counted. One that runs out of steps may have up to 50 meV left. The size correction (after Kumagai and Oba) uses a static permittivity of 7.2.", "Aligned by the mean electrostatic potential, HSE06's valence-band top lies 0.58 eV below r²SCAN's, and its conduction-band bottom 0.26 eV above r²SCAN's, whose gap is 1.20 eV with the supercell's settings. Unless it is said below, a deep level stays put while those edges move, so its depth changes by that edge's shift.", "At a charge of −2, with three unpaired electrons, its 4 nearest S (at first 2.20 Å away) move about 0.05 Å outwards, and its 6 nearest Cu (at first 2.69 Å away) move about 0.15 Å inwards. At a charge of −1, with two unpaired electrons and 71% of the atoms' spin on three S and three Cu, its 4 nearest S (at first 2.20 Å away) move about 0.05 Å outwards, and its 6 nearest Cu (at first 2.69 Å away) move about 0.15 Å inwards. At a charge of 0, with one unpaired electron and 59% of the atoms' spin on one S and two Cu, its 4 nearest S (at first 2.20 Å away) move by under 0.05 Å on average, and its 6 nearest Cu (at first 2.69 Å away) move about 0.15 Å inwards. At a charge of +1, its 4 nearest S (at first 2.20 Å away) move by under 0.05 Å on average, and its 6 nearest Cu (at first 2.69 Å away) move about 0.15 Å inwards.", "The following capture's numbers are only for information, and aren't settled, since the energy of one of its two charges isn't. At a charge of −1 the defect can capture a hole from the valence-band top, which frees 1.05 eV. The atoms then move, by 0.6 amu^½ Å in mass-weighted distance, and give 0.06 eV to phonons, so the emission peaks at 0.99 eV. They relax too little within the cell for the phonons' energy to be told from noise, but by a classical estimate the band is 0.13 eV wide at half its height at 300 K. As it came, that energy is 32 meV, for a Huang–Rhys factor of 1.8, which is only for information. The two states' parabolas cross 4.4 eV up, which is the classical barrier to capture without light. Any error in HSE06's gap passes into these energies. With so little relaxation the barrier can't be told from noise either. In our tests in GaN, this method's emission peaks were 0.15 to 0.9 eV too low.", "This method gives each carrier all of its band edge's move from r²SCAN to HSE06, or none of it, though a carrier may really take a part. Carriers that several atoms near the defect share are given none, which may leave the calculated state too low at a charge of +1, 0 and −1. So the energy at a charge of +1, 0 or −1 turns on that, and isn't settled. That leaves the list of stable charges, the formation energy in mid-gap and the levels (+1/0), (0/−1) and (−1/−2) unsettled.", "With the Fermi level at the conduction-band bottom, Cu on V's site and a distant vacancy of Cu together seem to cost less, so there this vacancy may turn into such a pair.", "These numbers aren't settled, and are only for information. The charges that came out stable are +1, 0, −1 and −2. With the Fermi level at the valence-band top, the formation energy came out at 1.73 eV at a charge of +1, 2.05 eV at 0 and 3.10 eV at −1. Counted from the valence-band top, the runs put the level (+1/0) at 0.32 eV, the level (0/−1) at 1.05 eV and the level (−1/−2) at 1.72 eV. In mid-gap the formation energy came out at 2.05 eV.", "With the Fermi level at the valence-band top, the formation energy is 13.70 eV at a charge of −5. By these runs that charge is never stable, and in a larger cell the defect may not keep it.", "The size correction reaches 2.6 eV, so the energy at a charge of −3 is less sure. Each charge's spin was chosen at a k-point that splits degenerate levels, and in PBEsol unless another came close there, so a higher one may be the true one.", "Separate calculations, on this crystal or similar ones, suggest that, at a charge of −3, the vacancy may have a lower structure than this search found, in which an atom of another element has left its own site for the empty one. So a level may be off by some tenths of an eV. The values and notes are for the structures that were found, which may persist behind a barrier that wasn't calculated."]}, "run_times": {"this_property": ["Our DFT code, r²SCAN single point (8 atoms, 54 k-points): 7 s on 4 vCPUs (AMD EPYC).", "Our DFT code, HSE06 single point with band energies (8 atoms, 5×5×5 k-mesh, bands at 4 k-points): 64 s on 16 vCPUs (AMD EPYC).", "Our DFT code, r²SCAN single point with band energies (8 atoms, 128 k-points, bands at 4 k-points): 7 s on 4 vCPUs (AMD EPYC).", "Our DFT code, r²SCAN DFPT Γ-point phonons, permittivity and Born charges with their ground state (8 atoms, 5×5×5 k-mesh, further k-points of its own for the field's response): 19 s on 16 vCPUs (AMD EPYC).", "pydefect, finite-size charge corrections, 47 runs: 2 to 4 s each on 4 vCPUs, summing to 1.9 min.", "Its runs, timed or not, include those on the perfect crystal, and any on an element, but not those behind its hull of competing phases."]}}